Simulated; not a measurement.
{"formula": "Ac2CdBr8", "space_group": "C2/m", "property": "relaxed structure and formation energy", "method": {"name": "r²SCAN+rVV10", "program": "dft", "known_error": "On layered crystals in our tests, it missed measured formation enthalpies by 0.08 eV per atom and volumes by 1.9% on average."}, "notes": ["The values with spin–orbit coupling rest on a further run, with no atom moved. All the others leave it out.", "The hull is built from a list of measured and predicted phases of these elements, in the same method. Most of those were relaxed by a learned potential and then loosely by DFT, which in a few left the potential's cell as it was.", "A label such as Br1 counts that element's sites, in the structure's order.", "The formation energy is relative to hcp Cd, fcc Ac and solid Br₂.", "Our list of phases has no other structure of this formula, so none was compared.", "Actinium has no stable isotope, so this crystal is radioactive.", "The gap of a halide in r²SCAN+rVV10 is typically 25 to 35% too narrow, by our tests."], "values": {"formation_energy_eV_per_atom": -1.968, "energy_above_hull_meV_per_atom": 59, "cohesive_energy_eV_per_atom": 3.86, "band_gap_eV": 3.5, "gap_is_direct": false, "least_direct_gap_eV": 3.53, "density_g_per_cm3": 5.53, "volume_Å3_per_atom": 32.9, "magnetic_order": "none", "formation_energy_with_spin_orbit_eV_per_atom": -1.961, "band_gap_with_spin_orbit_eV": 3.44, "least_direct_gap_with_spin_orbit_eV": 3.44, "dimensions_of_bonding": 2, "is_polar": false, "nearest_neighbours_Å": {"Cd–Br": 2.78, "Ac–Br": 3.01}, "neighbours": {"Cd": "6 Br (2 at 2.78 and 4 at 2.82 Å) [CdBr₆ octahedron, angles 79 to 101°]", "Ac": "8 Br at 3.01 to 3.28 Å", "Br1": "2 Ac at 3.01 Å (92° apart)", "Br2": "1 Cd at 2.78 Å and 2 Ac at 3.21 Å", "Br3": "3 Ac (2 at 3.17 and 1 at 3.28 Å)", "Br4": "2 Cd at 2.82 Å (101° apart) and 1 Ac at 3.21 Å"}, "lowest_mixture_of_other_formulas": [{"formula": "AcBr3", "space_group": "P6_3/m", "share_of_atoms": 0.727, "formation_energy_eV_per_atom": -2.394, "structure_is_from": "the Materials Project"}, {"formula": "CdBr2", "space_group": "P6_3mc", "share_of_atoms": 0.273, "formation_energy_eV_per_atom": -1.048, "structure_is_from": "the Materials Project"}], "energy_above_that_mixture_meV_per_atom": 59}, "structure": {"cell": {"a": 21.348, "b": 4.336, "c": 7.831, "beta": 93.33}, "sites": [["Cd", "2a", 0, 0, 0], ["Ac", "4i", 0.3435, 0, 0.6816], ["Br", "4i", 0.1016, 0, 0.5311], ["Br", "4i", 0.1306, 0, 0.0211], ["Br", "4i", 0.2649, 0, 0.3085], ["Br", "4i", 0.4921, 0, 0.7698]], "relaxed_in": "r²SCAN+rVV10", "before_relaxation": {"source": "a calculated one from the Alexandria database", "space_group": "C2/m", "cell": {"a": 23.286, "b": 4.362, "c": 8.44, "beta": 100.65}, "sites": [["Cd", "2a", 0, 0, 0], ["Ac", "4i", 0.3451, 0, 0.6705], ["Br", "4i", 0.1118, 0, 0.528], ["Br", "4i", 0.1226, 0, 0.0455], ["Br", "4i", 0.2547, 0, 0.3218], ["Br", "4i", 0.4864, 0, 0.7763]]}}, "notes_on_the_results": {"notes": ["DFT reaches this structure both by itself and after a learned potential has taken the relaxation's first steps. No distortion of lower symmetry was looked for, except any that an order of spins or orbitals brings, so the crystal may be unstable against one.", "Through its 6 Br, Cd shares edges with 2 Cd and 4 Ac. Through its 8 Br, Ac shares faces with 2 Ac, and edges with 2 Cd and 2 Ac.", "The strongest bonds, judged by their lengths, form layers, and the shortest contact between those is Br–Br at 3.76 Å.", "No moments survive from a start with parallel spins.", "The band gap is indirect, from a point near k = (0, 0.18, 0) to Γ. At their nearest, the two edges' k-points lie 0.26 Å⁻¹ apart. The least direct gap lies at Γ. Here k is in the reciprocal axes of the conventional cell."]}, "run_times": {"relaxation_and_ground_state": ["The learned potential PET-MAD, first guess at the structure, which DFT may not use (11 atoms): 13 s on 4 vCPUs (AMD EPYC).", "r²SCAN+rVV10 single point, 3 runs (11 atoms): from 23 s (25 k-points) to 2.0 min (36 k-points, spin-polarised) on 4 vCPUs (Intel Xeon), summing to 4.4 min.", "r²SCAN+rVV10 relaxation, 3 runs (11 atoms): from 22 s (25 k-points, 6 steps) to 2.5 min (36 k-points, 14 steps) on 16 vCPUs, summing to 3.5 min.", "r²SCAN+rVV10 relaxation (11 atoms, 15 k-points, 7 steps): 3.3 min on 4 vCPUs (Intel Xeon).", "r²SCAN+rVV10 single point with band energies (11 atoms, 36 k-points, bands at 63 k-points): 20 s on 16 vCPUs (Intel Xeon).", "r²SCAN+rVV10 single point with band energies (11 atoms, 36 k-points, bands at 14 k-points): 56 s on 4 vCPUs (Intel Xeon).", "r²SCAN+rVV10+SOC single point with band energies (11 atoms, 25 k-points, bands at 11 k-points): 71 s on 16 vCPUs (Intel Xeon).", "Together these used 1.9 vCPU-hours."]}}